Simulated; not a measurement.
{"formula": "PbZrO3", "space_group": "Cm", "property": "lattice thermal conductivity", "of": {"temperature_K": 600}, "method": {"name": "the phonons' Boltzmann equation with three-phonon, four-phonon and isotope scattering, and wave-like tunnelling between branches, on forces from r²SCAN", "program": "The DFT code, phono3py 4.13 and FourPhonon 1.3, with our own scripts for the force constants", "known_error": "In our tests near 300 K, some in PBEsol, crystals that were too anharmonic for this method or had imaginary modes came out at 0.3 to 4 times the measured value."}, "notes": ["The crystal is taken as perfectly ordered, and any mixing of its elements on one kind of site, as in a solid solution, would usually lower the conductivity, and greatly if their masses differ widely.", "An element's sites are numbered in the order in which the structure lists them.", "Wavevectors q are in the reciprocal axes of the conventional cell.", "The vibrations are calculated without spin–orbit coupling, which can shift them with such heavy atoms.", "The remaining notes are on the crystal's structure and ground state.", "The gap in r²SCAN is typically 20 to 30% too narrow, by our tests.", "With spin–orbit coupling a gap in r²SCAN is usually too narrow, so it needn't be nearer the real one than the gap without."], "caution": "Some of these results are doubtful; see the notes after them.", "values": {"conductivity_W_per_m_K": null}, "structure": {"cell": {"a": 8.392, "b": 8.266, "c": 4.203, "beta": 90.61}, "sites": [["Pb", "2a", 0, 0, 0], ["Pb", "2a", 0.4842, 0, 0.9489], ["Zr", "4b", 0.2134, 0.2504, 0.521], ["O", "2a", 0.1611, 0, 0.5524], ["O", "2a", 0.713, 0, 0.5792], ["O", "4b", 0.1873, 0.233, 0.0392], ["O", "4b", 0.4516, 0.2192, 0.5635]], "relaxed_in": "r²SCAN", "starting_structure": "a calculated one from the Alexandria database"}, "ground_state": {"method": "r²SCAN", "program": "dft", "energy_above_hull_meV_per_atom": 38, "magnetic_order": "none"}, "notes_on_the_results": {"notes": ["The conductivity isn't settled, since at 600 K the calculated widths of its phonons are on average 38.1% of their frequencies, counting none as over 100%, and we trust this perturbation theory only up to 8%. Without four-phonon scattering, whose calculated rates are unsure once they are so high, the mean width would be 21.9%. The fitted force constants give no imaginary phonon.", "The solution itself came to 0.97 W/(m K), as a mean over directions. That and the figures below may be far off, and count as no values. In our tests, crystals that were too anharmonic mostly came out at 0.4 to 0.9 times their measured conductivities, but CuI at 4 times. The force constants were fitted to the forces in 142 randomly displaced supercells, with Born charges found by perturbation theory with r²SCAN.", "By direction, the solution came to 0.86 W/(m K) along a, 1.11 along b and 0.94 along c.", "The heat capacity is 2.70 MJ/(m³ K). In displacements as large as classical thermal motion's, the cubic forces are 21% of the harmonic ones. The strongest bonds set that figure, which says little of a loosely held atom. Over all the modes, most of which carry little heat, the phonons' widths are on average 38.1% of their frequencies, and would be 21.9% without four-phonon scattering. Four-phonon collisions make 38% of the scattering of those that carry the heat.", "Half of the heat is carried by phonons below 182 cm⁻¹, and nine tenths below 535, in a spectrum that reaches 787. Half is carried by free paths of over 0.19 nm, in modes that hold 11% of the heat capacity. Half is carried by phonons that are faster than 1.9 km/s, and half by those that live longer than 0.10 ps. These medians follow whichever modes still carry the heat, so more scattering can raise them.", "By frequency, in steps of 100 cm⁻¹ from zero, the shares of the heat are 26, 30, 21, 5, 5, 4, 1 and 8%. By branch, counted from the lowest at each wavevector, the first 6 carry 3, 9, 2, 4, 5 and 2%, and the other 24 together 75%.", "These are the 8 modes with the largest shares of the heat on this mesh of 770 wavevectors, each with its number of equivalent wavevectors, its frequency, speed and lifetime, and their joint share: branch 2 at q = (0, 1/7, 0), ×2, 17 cm⁻¹, 2.7 km/s, 3.5 ps, 1.6%; branch 2 at q = (0, 0, 1/11), ×2, 19 cm⁻¹, 2.5 km/s, 2.1 ps, 1.1%; branch 4 at q = (0, 0, 1/11), ×2, 37 cm⁻¹, 4.5 km/s, 0.62 ps, 1.1%; branch 2 at q = (0, 1/7, 1/11), ×4, 25 cm⁻¹, 2.3 km/s, 1.2 ps, 0.9%; branch 5 at q = (1/5, 1/7, −1/11), ×4, 56 cm⁻¹, 3.5 km/s, 0.52 ps, 0.9%; branch 2 at q = (1/5, 0, 0), ×2, 19 cm⁻¹, 2.2 km/s, 1.7 ps, 0.8%; branch 4 at q = (0, 1/7, 1/11), ×4, 46 cm⁻¹, 3.5 km/s, 0.39 ps, 0.7%; branch 2 at q = (1/5, 1/7, 0), ×4, 25 cm⁻¹, 2.2 km/s, 0.86 ps, 0.7%. The modes nearest Γ also stand for the longer waves that the mesh misses, so their shares, and those of the lowest frequencies, depend on the mesh. The four-phonon rates are sampled at random, so the lifetime and share of a mode that is scattered mostly that way can be far off.", "It would be 16% higher without four-phonon scattering, the same with one isotope of each element, and the same by relaxation times, which treat every collision as resisting the flow. Tunnelling between modes gives 84% of it, or 0.81 W/(m K), which is left out of the shares of the heat above. In grains of 100 nm, whose walls scatter every phonon, it is 0.97 W/(m K), or 100% as much. Of the heat in those grains, tunnelling aside, half is carried below 182 cm⁻¹ and nine tenths below 536, and the lowest three branches carry 14%. With the bulk crystal's tunnelling, the conductivity within such a grain is 0.85 W/(m K) along a, 1.11 along b and 0.94 along c. Tunnelling isn't calculated again for the mean values without four-phonon scattering, with one isotope of each element and in grains, but is held at 0.81 W/(m K).", "By the fitted force constants, the lowest optical mode at Γ is 14 cm⁻¹, moving the atoms mostly along b, with 59% of its kinetic energy on Pb (57% on Pb2), 30% on O (18% on O3) and 11% on Zr; and the lowest mode of the waves that double the cell, at q = (1, 0, 1/2), is 25 cm⁻¹, with 86% of its kinetic energy on Pb (45% on Pb1 and 41% on Pb2). Under 40 cm⁻¹ the fit can be off by tens of cm⁻¹, and can hide a weak instability.", "At 600 K its phonons are strongly damped. Heat then also shifts their frequencies, which is left out, and can change the value by a third or more.", "In its harmonic spectrum, by frozen waves, a mode at Γ or on the zone's boundary is too soft, beside the calculation's noise, to be sure of its frequency or that it's real."]}, "run_times": {"this_property": ["Drawing of randomly displaced supercells: 1 s on 4 vCPUs (AMD EPYC).", "r²SCAN single point, 118 runs: from 11 s (30 atoms, 6 k-points) to 35 s (50 atoms, 6 k-points) on 4 vCPUs (AMD EPYC), summing to 43 min.", "r²SCAN single point, 28 runs: from 9 s (40 atoms, 12 k-points) to 17 s (50 atoms, 2×2×2 k-mesh) on 16 vCPUs (AMD EPYC), summing to 5.7 min.", "r²SCAN DFPT permittivity and Born charges with their ground state (10 atoms, 64 k-points, further k-points of its own for the field's response): 17 s on 16 vCPUs (AMD EPYC).", "phono3py and FourPhonon, phonon Boltzmann transport with three-phonon scattering and randomly sampled four-phonon processes, after a fit of force constants to given forces (10 atoms, 770 three-phonon q-points): 7.7 min on 16 vCPUs (AMD EPYC).", "Together these used 6.5 vCPU-hours."]}}